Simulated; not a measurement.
{"formula": "Cs3Ca2MgCl9", "space_group": "P-3m1", "property": "orbital make-up of the electronic states", "method": {"name": "r²SCAN+rVV10, with Löwdin's projections of the states", "program": "our DFT code", "known_error": "In our tests on 61 crystals, our DFT code and VASP agreed within 0.05 eV on a centre and 1 point on a share nine times in ten, but another choice of orbitals often changes a share by 10 to 60% of itself, and typically moves a centre by 0.1 eV, or by 0.3 for an early metal's d and 0.7 for a metal's p."}, "notes": ["Our DFT code projects the states on free atoms' orbitals, made orthogonal by Löwdin's method, and our own script averages over energy, so counts and shares are approximate.", "A shell's centre is the mean energy of the middle 80% of its filled states, over all its element's atoms, and its marks are the means around their 10% and 90% points. Its count includes its share of the bonds, so a formally empty shell has one too.", "Energies are from the valence-band top, and states are counted down to −17 eV. A shell may have gaps between its marks, so its centre is a mean and needn't be a level. Weight in a distant band can pull a mark far out, and the centre too.", "The shares of the highest filled and the lowest empty state are means over any states that are degenerate with them. Those within 0.3 eV can differ, since a flatter band nearby can outweigh that state.", "The rest of the states lies in shells that aren't named, such as most elements' outer s, or in no orbital, as between the atoms. At the lowest empty state it is so large that the named shells are a poor description. Most metals' empty p shells aren't projected on, so their neighbours' counts and shares take in part of that weight.", "The empty d shell of Ca is projected on for the shares, and not for the counts.", "The empty d shell of Cs isn't projected on, so the other atoms' shares take in part of that weight.", "The d shell of Ca is wide enough to take in part of the neighbours' states, so its weight in the filled states can be too high.", "These states are calculated without spin–orbit coupling, which would split Cs 5p.", "The remaining notes are on the crystal's structure and ground state.", "The gap of a halide in r²SCAN+rVV10 is typically 25 to 35% too narrow, by our tests."], "values": {"filled_shells": {"Cs 5p": {"electrons_per_atom": 6.0, "centre_eV": -5.8, "lower_mark_eV": -5.9, "upper_mark_eV": -5.7}, "Cl 3p": {"electrons_per_atom": 5.8, "centre_eV": -1.09, "lower_mark_eV": -2.3, "upper_mark_eV": -0.3}}, "shares_within_0.3_eV_of_the_valence_band_top_percent": {"Cl 3p": 99, "the rest": 1}, "shares_within_0.3_eV_of_the_conduction_band_bottom_percent": {"Ca 3d": 77, "Cl 3p": 3, "the rest": 20}, "shares_of_the_highest_filled_state_percent": {"Cl 3p": 100}, "shares_of_the_lowest_empty_state_percent": {"Ca 3d": 52, "Cl 3p": 1, "the rest": 46}}, "structure": {"cell": {"a": 7.421, "c": 9.1}, "sites": [["Cs", "1a", 0, 0, 0], ["Cs", "2d", "1/3", "2/3", 0.3333], ["Ca", "2d", "1/3", "2/3", 0.8232], ["Mg", "1b", 0, 0, 0.5], ["Cl", "3e", 0.5, 0, 0], ["Cl", "6i", 0.1595, 0.8405, 0.658]], "relaxed_in": "r²SCAN+rVV10", "starting_structure": "a calculated one from the Alexandria database"}, "ground_state": {"method": "r²SCAN+rVV10", "program": "our DFT code", "energy_above_hull_meV_per_atom": 1, "magnetic_order": "none"}, "notes_on_the_results": {"notes": ["The highest energy at which Cs 5p holds most of the states is −5.68 eV, and the next band begins 2.25 eV above that."]}, "run_times": {"this_property": ["Our DFT code, r²SCAN+rVV10 single point with density of states, 2 runs (15 atoms, 48 k-points, 486-point k-mesh for the density of states): 21 s each on 16 vCPUs (Intel Xeon).", "Of these, the runs added for the analysis of the shells (methods run: r²SCAN+rVV10) used 5.6 vCPU-minutes.", "Of these, the runs added for the analysis of the band edges (methods run: r²SCAN+rVV10) used 5.6 vCPU-minutes.", "A calculation may also rest on runs that weren't added for it."]}}